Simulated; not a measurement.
{"formula": "Sr3Au8Ge3", "space_group": "Pnnm", "property": "vacancy", "of": {"defect": "Ge vacancy", "site": ["Ge", "2d", 0, 0.5, 0.5], "charge": 0}, "method": {"name": "r²SCAN supercell, relaxed in a fixed cell", "program": "dft", "known_error": "In 25 pure metals the vacancy's energy was 0.3 eV from the measured one on average and up to 1.1 eV off; no alloy or metallic compound was checked, and of magnetic compounds only two oxides, whose O vacancies were 0.3 and 0.9 eV too high."}, "notes": ["It is in a supercell of 84 atoms that repeats every 9.3 Å.", "Its cell was run without spin, so no moment was looked for.", "In the compound the chemical potential of Ge is at most its element's, and wherever it is lower, the vacancy costs less by as much.", "An element's sites are numbered in the order in which the structure lists them.", "The values leave out spin–orbit coupling."], "values": {"formation_energy_with_its_atom_put_in_its_element_eV": 0.58, "the_same_with_no_atom_moved_eV": 0.88, "element_as": "Ge (space group Fd-3m)", "change_of_net_moment_muB": null}, "structure": {"cell": {"a": 9.311, "b": 14.045, "c": 4.592}, "sites": [["Sr", "2a", 0, 0, 0], ["Sr", "4g", 0.0066, 0.2976, 0], ["Au", "4g", 0.1879, 0.5, 0], ["Au", "4g", 0.2753, 0.1279, 0], ["Au", "4g", 0.2889, 0.864, 0], ["Au", "4g", 0.3926, 0.3507, 0], ["Ge", "2d", 0, 0.5, 0.5], ["Ge", "4g", 0.3354, 0.674, 0]], "relaxed_in": "r²SCAN", "starting_structure": "a guess, made by putting other elements into another crystal's structure, and relaxing or resizing it with learned potentials"}, "ground_state": {"method": "r²SCAN", "program": "dft", "energy_above_hull_meV_per_atom": 31, "magnetic_order": "none"}, "notes_on_the_results": {"notes": ["Of the sites that DFT relaxed, the cheapest is Ge1. The energy with no atom moved is rough, since it adds the gain by relaxing as found on the relaxation's coarser k-points.", "Relaxing moves the nearest atoms: 8 Au by 0.11 Å outwards on average.", "The final run's finer k-points lowered the vacancy's energy by 0.08 eV, which is included. A learned potential (PET-OMat) gave DFT its first guesses, and found no other low minimum by pushing the atoms around this vacancy. From the undistorted crystal, DFT reached the same energy. Also relaxed: Ge2 from its first guess, 0.32 eV higher (its largest move is Au's 0.45 Å and its shortest new contact is Au–Au at 3.23 Å); Ge2 from a pushed guess, 0.35 eV higher (its largest move is Au's 2.29 Å and its shortest new contact is Au–Au at 2.86 Å). That comparison is only on the relaxation's coarser k-points."]}, "run_times": {"this_property": ["The learned potential PET-OMat, relaxations of a supercell with a vacancy (83 atoms, 2 defect positions): 91 s on 16 vCPUs (AMD EPYC).", "r²SCAN relaxation in a fixed cell, 6 runs (12 k-points): from 1.7 min (83 atoms, 6 steps) to 4.4 min (83 atoms, 7 steps) on 16 vCPUs, summing to 16 min.", "r²SCAN single point, 4 runs: from 37 s (28 atoms, 270 k-points) to 6.7 min (83 atoms, 90 k-points) on 16 vCPUs, summing to 11 min.", "r²SCAN single point (28 atoms, 36 k-points): 58 s on 4 vCPUs (Intel Xeon).", "Together these used 7.6 vCPU-hours.", "Its runs, timed or not, include those on the perfect crystal, but not any shared ones behind its element's energy."]}}